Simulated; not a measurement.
{"formula": "Ba3TiMo2O9", "space_group": "C2", "property": "band gap and magnetic moments under pressure", "method": {"name": "r²SCAN+U (U = 1.4 eV on Ti and 2.7 eV on Mo), from cells of slightly less and more volume with the shape and atoms relaxed, at 0 K", "program": "dft", "known_error": "In our tests of r²SCAN on nine mostly stiff crystals without moments, the gap's dE/d ln V was on average 1.0 eV from the measured one and its dE/dP 7 meV per GPa, though a soft crystal's error per GPa can be many times that, and those tests say nothing of a magnet's slopes."}, "notes": ["The remaining notes are on the crystal's structure and ground state.", "The gap in r²SCAN+U may be too narrow, but a U on Mo or W can also open a gap in a crystal that is really a metal.", "r²SCAN+U can choose the wrong magnetic order, or give one to a crystal that really has none.", "With a U, an order of the d orbitals can distort a crystal far more than it really does."], "values": {"gap_slope_with_pressure_meV_per_GPa": -10.3, "gap_slope_with_log_volume_eV": 1.75, "least_direct_gap_slope_with_log_volume_eV": 1.45, "log_moment_slope_with_log_volume": 0.45, "hydrostatic_bulk_modulus_GPa": 169}, "structure": {"cell": {"a": 9.876, "b": 5.768, "c": 7.028, "beta": 90.88}, "sites": [["Ba", "2a", 0, 0, 0], ["Ba", "4c", 0.1673, 0.4999, 0.6651], ["Ti", "2b", 0, 0.9935, 0.5], ["Mo", "4c", 0.1663, 0.5, 0.1687], ["O", "2a", 0, 0.4981, 0], ["O", "4c", 0.0802, 0.7621, 0.34], ["O", "4c", 0.0821, 0.2521, 0.3349], ["O", "4c", 0.1664, 0.0037, 0.6644], ["O", "4c", 0.248, 0.7443, 0.0032]], "relaxed_in": "r²SCAN+U (U = 1.4 eV on Ti and 2.7 eV on Mo)", "starting_structure": "a guess, made by putting other elements into another crystal's structure, and relaxing or resizing it with learned potentials"}, "ground_state": {"method": "r²SCAN+U", "program": "dft", "energy_above_hull_meV_per_atom": 0, "band_gap_eV": 1.1, "magnetic_order": "antiferromagnetic"}, "notes_on_the_results": {"notes": ["With 2% less and more volume (steps of 0.02 in ln V), and the shape and atoms relaxed, in the same magnetic order, the pressure changes by +3.57 and −3.21 GPa, which is a bulk modulus of 169 GPa. Each 1% of volume changes a by 0.32%, b by 0.35% and c by 0.33%, and the angles too.", "The r²SCAN+U gap changes by −36 meV when squeezed and by +34 meV when stretched, so dE/d ln V is 1.75 eV and dE/dP is −10.3 meV per GPa.", "The least direct gap changes by −30 meV when squeezed and by +28 meV when stretched, so its dE/d ln V is 1.45 eV and its dE/dP is −8.6 meV per GPa.", "The integral of the spin density's size, which is 0.26 μB per atom, changes by −0.92% when squeezed and by +0.88% when stretched, so d ln m/d ln V is 0.45.", "The remaining notes are on the crystal's structure and ground state.", "The crystal's relaxation began in space group P-3m1 with 15 atoms in the primitive cell, and didn't keep that symmetry."]}, "run_times": {"this_property": ["r²SCAN+U relaxation in a fixed cell, 7 runs (30 atoms, 108 k-points, spin-polarised): from 61 s (1 step) to 3.8 min (6 steps) on 16 vCPUs (AMD EPYC), summing to 21 min.", "r²SCAN+U single point with band energies, 3 runs (30 atoms, 108 k-points, bands at 53 k-points, spin-polarised): 90 s to 1.7 min each on 16 vCPUs (AMD EPYC), summing to 4.8 min.", "Together these used 6.8 vCPU-hours."]}}